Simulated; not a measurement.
{"fragment": "SiFI", "formula": "SiFI", "face": "TaSi₂(10-12)", "about": "Part of a network of reactions for the thermal atomic layer deposition of TaSi2 on itself. The slab was cut from the crystal at rev-vdW-DF2's lattice (a = 4.800, c = 6.586 Å), and is 7.6 Å thick, with its lowest 52% of atoms held and Si outermost. In rev-vdW-DF2 it had the lowest surface energy of 24 endings of 6 low-index faces that aren't polar, each in its smallest cell, at chemical potentials midway between those of the film's equilibria with its two neighbouring solids. In rev-vdW-DF2's tests of this slab with Cl, CO and an adatom, a finer k-mesh than the energies' moved an energy of adsorption by up to 0.009 eV (0.6%), a wider cell (where the site was the same) by 0.01 eV (0.7%), and more held layers by 0.06 eV (3.8%), where the percentages are of those energies' mean size.", "method": "Plane-wave PAW DFT. rev-vdW-DF2 made the structures and vibrations, from starts that learned potentials proposed, and r²SCAN+rVV10, optB88-vdW and RPBE are single points on those structures. optB88-vdW is close kin to rev-vdW-DF2, so their agreement shows little, and RPBE has no dispersion, so it binds large fragments too weakly. A star marks what is adsorbed. Each fragment is alone in its cell on a clean face, where a film that grows is crowded and rough. Energies are electronic, with no zero-point energy unless they say so. The slab is Ta27Si60, with its lowest 45 atoms held, in a cell of 1.53 nm² by 25 Å, with a dipole correction. Its k-mesh is 2×2 shifted for structures and 3×3 shifted for energies, which are extrapolated from a Gaussian smearing of 0.2 eV. Each energy had a search for lower electronic states. rev-vdW-DF2's also tested for a magnet, and the other methods have spin only where it found one. Free molecules and solids were relaxed in rev-vdW-DF2 too, in cells and meshes of their own, and each method has one cutoff for them and the slab. Atoms count as bonded within 1.22 times the sum of their covalent radii plus 0.1 Å, and hollows of different stacking aren't told apart. Wavenumbers are with the slab held still, so by the reduced mass the stretch of a bond to one of its atoms is too low, by up to about half where that atom is much the lighter.", "search": "The learned potential PET-MAD relaxed 112 starts, which were made by docking it at random sites. It then tried 64 changes to the lowest. Another learned potential relaxed 144 more starts. DFT relaxed 5 of the proposed structures.", "known_errors": ["Against 9 binding energies of H, O and small molecules on Ru, Rh and Ir, derived from measurements, the mean absolute error was 0.33 eV (29% of the mean size) in rev-vdW-DF2, 0.49 (43%) in r²SCAN+rVV10, 0.33 (29%) in optB88-vdW and 0.29 (25%) in RPBE. In rev-vdW-DF2, all of them were too strong. RPBE's error is mostly that of NH₃ and two alkanes, which it binds too weakly or not at all. In rev-vdW-DF2, 7 differences between them of over 0.2 eV (0.61 on average) were 25% off, and 100% had the right sign. So rev-vdW-DF2 missed our pass mark (0.2 eV and 25%, with differences under 50% off and 85% right in sign). Trends between faces are barely tested. No measured case had a halogen, a precursor or a large ligand, or was on Mo or a compound.", "A random 75 early fragments were searched again, about three times as hard and from another seed. In rev-vdW-DF2 that found a state over 0.1 eV lower (3% of a mean formation energy) in 6 of them, by at most 0.8 eV. The larger ones among them had had about 50 to 65 starts on PET-MAD, where later ones have 112."], "first_starts_that_became_something_else_on_PET-MAD": {"SiF* + I*": 24, "SiI* + F*": 3, "F* + I* + Si*": 2}, "formation_energy_eV": {"reaction": "HF(g) + SiH4(g) + HI(g) → SiFI* + 3 H2(g)", "rev-vdW-DF2": -2.53, "r²SCAN+rVV10": -2.6, "optB88-vdW": -2.5, "RPBE": -1.65, "range": "0.95 eV, 41% of their mean size (0.10 eV without RPBE)", "signs": "agree"}, "in_rev-vdW-DF2": {"bonded": "Si to 1 Si and 1 Ta; I to 1 Ta", "bonds_to_the_slab_Å": {"Si2–Si(s)": [2.42], "Si2–Ta(s)": [2.5], "I3–Ta(s)": [3.05]}, "own_bonds_Å": {"F1–Si2": 1.61, "Si2–I3": 2.61}, "bader_charge_e": -0.28, "bader_charges_e": {"F1": -0.86, "Si2": 0.97, "I3": -0.39}, "work_function_eV": {"clean": 4.94, "with_it": 4.87}, "d_band_centre_of_the_bonded_atoms_when_clean_eV": 0.62, "largest_move_of_a_slab_atom_Å": 0.15, "wavenumbers_cm-1": "34 51 73 80 159 178 205 300 826", "poses_and_their_eV_above_it_on_the_structures_mesh": [["Si to 1 Si and 1 Ta; I to 1 Ta", 0.0], ["Si to 1 Si and 1 Ta", 0.03], ["Si to 2 Si and 1 Ta; I to 1 Ta", 0.05], ["Si to 1 Si and 1 Ta; I to 1 Ta", 0.1]], "structure_Å": "F1 0.00 0.00 2.63; Si2 0.17 -0.86 1.27; I3 0.62 -3.24 2.27; Ta(s) -0.23 -0.67 -1.19; Si(s) 2.22 -1.16 0.01; Ta(s) 1.16 -3.59 -0.71"}, "run_times": ["a search for a fragment's poses with the learned potential PET-MAD (90 atoms): 357 s on 16 vCPUs (Intel Xeon).", "relaxations with a learned potential, and not DFT (90 atoms): 18 s on one shared H100.", "rev-vdW-DF2 relaxation of a slab, 6 runs (87 to 90 atoms): 36 to 222 s each on 16 vCPUs (AMD EPYC, Intel Xeon).", "rev-vdW-DF2 single point on a slab, with a search for lower electronic states, 3 runs (87 to 90 atoms): 24 to 581 s each on 16 vCPUs (AMD EPYC, Intel Xeon).", "r²SCAN+rVV10 single point on a slab, with a search for lower electronic states, 2 runs (87 to 90 atoms): 135 to 299 s each on 16 vCPUs (AMD EPYC, Intel Xeon).", "optB88-vdW single point on a slab, with a search for lower electronic states, 2 runs (87 to 90 atoms): 43 to 80 s each on 16 vCPUs (AMD EPYC).", "RPBE single point on a slab, with a search for lower electronic states, 2 runs (87 to 90 atoms): 48 to 52 s each on 16 vCPUs (AMD EPYC).", "rev-vdW-DF2 force constants of an adsorbate by finite differences in the DFT code (90 atoms): 269 s on 16 vCPUs (AMD EPYC)."]}